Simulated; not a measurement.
{"formula": "Cs2NaAu3(CN)6", "space_group": "P6_3/mmc", "property": "refractive index and optical absorption", "method": {"name": "r²SCAN by independent particles, moved to HSE06's gap, without excitons, local fields, phonons or spin–orbit coupling", "program": "dft", "known_error": "In our tests on 54 crystals with direct gaps over 1.2 eV, it missed the refractive index measured below the gap by 3% on average, while Abbe numbers were about a quarter too high, and absorption near the edge was often only half the measured."}, "notes": ["Local fields, which are strong in a molecule or a molecular ion, would lower the index most along its bonds, and can halve the birefringence. If p, d or f levels of Au form a band edge, spin–orbit coupling mixes them, which can shrink the spread between polarisations.", "The onsets share the error of HSE06's gap. In our tests on 150 semiconductors to which it gave 1 to 4 eV, HSE06 missed the measured gap by 0.3 eV on average, and was up to about 1 eV too narrow in ionic ones.", "The remaining notes are on the crystal's structure and ground state.", "The gap in r²SCAN is typically 20 to 30% too narrow, by our tests.", "With spin–orbit coupling a gap in r²SCAN is usually too narrow, so it needn't be nearer the real one than the gap without."], "caution": "Some of these results are doubtful; see the notes after them.", "structure": {"cell": {"a": 6.981, "c": 18.354}, "sites": [["Cs", "4f", "1/3", "2/3", 0.0594], ["Na", "2a", 0, 0, 0], ["Au", "6h", 0.8288, 0.6576, 0.25], ["C", "12k", 0.1685, 0.337, 0.6424], ["N", "12k", 0.1644, 0.3288, 0.5792]], "relaxed_in": "r²SCAN", "starting_structure": "a calculated one from the Materials Project"}, "values": {"refractive_index_at_long_wavelengths": 1.84, "electronic_permittivity": 3.38, "refractive_index_at_589_nm": 1.93, "refractive_index_at_589_nm_by_polarisation": {"across c": 1.87, "along c": 2.04}, "birefringence_at_long_wavelengths": 0.22, "birefringence_at_589_nm": 0.169, "abbe_number": 11, "onset_of_direct_absorption_at_1_per_μm_eV": 3.1, "onset_above_band_gap_eV": 0.01, "onset_of_direct_absorption_at_10_per_μm_eV": 3.43, "direct_absorption_at_589_nm_per_μm": 0, "efficiency_of_an_ideal_solar_cell_0.5_μm_thick_by_direct_absorption_percent": 3.5}, "ground_state": {"method": "r²SCAN", "program": "dft", "energy_above_hull_meV_per_atom": 104, "magnetic_order": "none"}, "notes_on_the_results": {"notes": ["Every transition is moved up by 0.61 eV, which makes the least direct gap 3.09 eV, as in HSE06. That is also its band gap.", "The transition across r²SCAN's least direct gap, at Γ, is allowed: its Kane energy 2|p|²/m is 4.39 eV, as a mean over polarisations (6.6 across c and 0.00 along c). That is summed over the 4 transitions within about 0.03 eV of the lowest. Another strong transition lies only 0.10 eV higher, and isn't counted.", "Some polarisation reaches 1 per μm at 3.09 eV, and at 5.22 eV all of them do, a spread of 2.13 eV. By axis, it is first reached at 3.09 eV across c and 5.22 eV along c.", "Up to 10 eV, the mean ε₂, smoothed by 0.1 eV, has peaks of 4.0 at 3.8 eV, 3.1 at 5.8 eV and 4.3 at 8.2 eV.", "Sunlight (AM1.5G) offers 1.4 mA/cm² above the band gap of 3.09 eV, of which a film 500 nm thick on a mirror, with no reflection at its front, absorbs 1.4. With only the radiative loss of a perfect absorber with that gap, a film's efficiency would be 3.5%.", "Spin–orbit coupling, which is left out, narrows the least direct gap by 0.25 eV, and may move the onsets by as much.", "The remaining notes are on the crystal's structure and ground state.", "The ground state's band edges weren't searched for again with spin–orbit coupling, so its gap with that may be too wide."]}, "run_times": {"this_property": ["HSE06 single point (36 atoms, 32 k-points): 31 s on 32 vCPUs (AMD EPYC).", "r²SCAN single point with independent-particle optics (36 atoms, 32 k-points, 284 bands, k·p interpolation between the k-points): 3.2 min on 4 vCPUs (AMD EPYC).", "r²SCAN single point with independent-particle optics (36 atoms, 32 k-points, 1 k-point for the optics, 59 empty bands): 60 s on 4 vCPUs (AMD EPYC).", "Together these used 34 vCPU-minutes."]}}